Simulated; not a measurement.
{"formula": "MoAs", "space_group": "P-6m2", "property": "electric field gradients and quadrupole couplings", "method": {"name": "r²SCAN", "program": "dft", "known_error": "In our tests on 74 crystals, 83 quadrupole couplings of various elements lay typically 10% from the measured ones, and within 25% four times in five, though small ones can be far off."}, "notes": ["The gradients are for atoms at rest. Vzz is the tensor's principal value of largest size. A coupling is the size of eQVzz/h, for the isotope's tabulated quadrupole moment Q (Stone, IAEA, INDC(NDS)-0833, 2021)."], "caution": "Some of these results are doubtful; see the notes after them.", "structure": {"cell": {"a": 3.348, "c": 3.326}, "sites": [["Mo", "1a", 0, 0, 0], ["As", "1d", "1/3", "2/3", 0.5]], "relaxed_in": "r²SCAN", "starting_structure": "a calculated one from the Alexandria database"}, "values": {"sites": {"Mo": {"Vzz_1e21_V_per_m2": 0.65, "asymmetry": 0.0, "isotope": "95Mo", "quadrupole_coupling_size_MHz": 0.348, "highest_NQR_line_MHz": 0.104}, "As": {"Vzz_1e21_V_per_m2": -1.68, "asymmetry": 0.0, "Vzz_axis": "along c", "isotope": "75As", "quadrupole_coupling_size_MHz": 12.6, "highest_NQR_line_MHz": 6.31}}}, "ground_state": {"method": "r²SCAN", "program": "dft", "energy_above_hull_meV_per_atom": 38, "magnetic_order": "none"}, "notes_on_the_results": {"notes": ["By Löwdin's projections, As's p orbital along the axis of Vzz holds 1.18 electrons, and the two across it 1.15 each on average. These counts move charge from anions to cations, so they compare only between sites with like neighbours, and to about 0.03 electron. In our tests an imbalance of under 0.2 electron followed the gradient poorly.", "At Mo, a coarser mesh of k-points may change the gradient by up to a quarter, or by 0.04 × 10²¹ V/m² where it is small."]}, "run_times": {"this_property": ["r²SCAN single point with electric field gradients, 2 runs (2 atoms): 18 s (14,400 k-points) and 37 s (37,026 k-points) on 4 vCPUs (AMD EPYC).", "r²SCAN single point (2 atoms, 20×20×20 k-mesh): 17 s on 4 vCPUs (AMD EPYC).", "Together these used 4.8 vCPU-minutes."]}}